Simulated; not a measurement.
{"formula": "KLiZrCl6", "space_group": "P-31c", "property": "band gap", "method": {"name": "HSE06, without phonons or spin–orbit coupling, but for the values that name the coupling", "program": "dft"}, "structure": {"cell": {"a": 6.526, "c": 13.316}, "sites": [["K", "2b", 0, 0, 0], ["Li", "2c", "1/3", "2/3", 0.25], ["Zr", "2d", "2/3", "1/3", 0.25], ["Cl", "12i", 0.0082, 0.3756, 0.6425]], "relaxed_in": "r²SCAN+rVV10", "starting_structure": "a calculated one from the Alexandria database"}, "values": {"band_gap_eV": 5.16, "gap_type": "direct", "valence_top_at": "Γ", "conduction_bottom_at": "Γ", "least_direct_gap_eV": 5.16, "band_gap_with_spin_orbit_eV": 5.12}, "ground_state": {"method": "r²SCAN+rVV10", "program": "dft", "energy_above_hull_meV_per_atom": 15, "band_gap_eV": 4.23, "magnetic_order": "none"}, "notes_on_the_results": {"notes": ["The valence bands are as high at M, to within 0.01 eV.", "The gap with spin–orbit coupling is HSE06's, less the 0.04 eV that the coupling takes from the gap in r²SCAN on this structure."], "on_the_method": {"known_error": "In our tests on ten ionic halides to which it gave 4 to 6 eV, HSE06 was 1.1 to 2.6 eV narrower than the measured band gap."}}, "run_times": {"this_property": ["HSE06 single point with band energies (18 atoms, 12 k-points, bands at 5 k-points): 21 s on 16 vCPUs (AMD EPYC).", "r²SCAN single point, 2 runs (18 atoms): 8 s (32 k-points) and 12 s (108 k-points) on 4 vCPUs (AMD EPYC).", "r²SCAN single point with band energies, 2 runs (18 atoms, 32 k-points): 8 s (bands at 30 k-points) and 8 s (bands at 27 k-points) on 16 vCPUs (AMD EPYC).", "r²SCAN+SOC single point with band energies (18 atoms, 32 k-points, with a search for the band edges over many further k-points): 8 s on 16 vCPUs (AMD EPYC).", "Together these used 13 vCPU-minutes.", "Of these, the runs added for a study of the band edges with spin–orbit coupling (methods run: r²SCAN, r²SCAN+SOC) used 7.7 vCPU-minutes.", "A calculation may also rest on runs that weren't added for it."]}}